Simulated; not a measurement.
{"series": "The step along [011] on Al(100)", "what_changes": "the terraces' width", "about": "These values are gathered from the members' own records, and the series may have further members that aren't given here. A pair of members is compared in the methods that have both. The methods disagree on it if two put it in opposite orders, each by more than any stated margin, and it's otherwise too close to tell if one is within that margin. Signs are counted likewise. A percentage is null where the mean size is within the margin. Agreement between methods doesn't show that they're right.", "quantities": [{"quantity": "the step's energy, in meV/Å", "methods_and_checks": ["Single points in VASP on PBEsol's structures, each stretched to the method's own bulk lattice, at 0 K and with no reconstruction. The slabs are about 24 Å thick, with 0.6 eV of smearing. The k-mesh is about 1.4 times as dense each way as our usual one. The method missed our check against 13 measured step energies: r²SCAN+rVV10 was within 20% on Cu, Ag, Pt and Pb, but far off on TiN(111) and Nb(110). Its dipoles were 28% and 76% under two measured ones."], "members": [{"member": "4.3 Å, on (3 -1 1)", "note": "The thinner slab moves PBEsol's dipole of 0.024 debye by 0.011, so the dipoles are only rough.", "r²SCAN+rVV10": 45.4, "PBEsol": 42.8, "RPBE": 30.8, "LDA": 42.3}, {"member": "7.1 Å, on (5 -1 1)", "note": "The thinner slab moves PBEsol's dipole of 0.020 debye by 0.008, so the dipoles are only rough.", "r²SCAN+rVV10": 46.1, "PBEsol": 43.3, "RPBE": 31.5, "LDA": 42.8}, {"member": "9.9 Å, on (7 -1 1)", "note": "The thinner slab moves PBEsol's dipole of 0.021 debye by 0.009, so the dipoles are only rough.", "r²SCAN+rVV10": 44.9, "PBEsol": 41.4, "RPBE": 29.7, "LDA": 40.9}, {"member": "15.6 Å, on (11 -1 1)", "note": "A numerical check moves PBEsol's 114 meV by 14 meV, so the values may be off by about as much. The thinner slab moves PBEsol's dipole of 0.020 debye by 0.023, so the dipoles are only rough.", "r²SCAN+rVV10": 43.6, "PBEsol": 40.0, "RPBE": 28.6, "LDA": 39.4}]}, {"quantity": "the step's dipole, in debye for each period"}]}